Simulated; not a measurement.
{"series": "RhF6* → RhF5* + F* on Rh(111)", "what_changes": "the layer that covers the face", "about": "These values are gathered from the members' own records, and the series may have further members that aren't given here. A pair of members is compared in the methods that have both. The methods disagree on it if two put it in opposite orders, each by more than any stated margin, and it's otherwise too close to tell if one is within that margin. Signs are counted likewise. A percentage is null where the mean size is within the margin. Agreement between methods doesn't show that they're right.", "quantities": [{"quantity": "the top above the free molecule, in eV", "methods_and_checks": ["Plane-wave PAW DFT. rev-vdW-DF2 made the structures and vibrations, from starts that learned potentials proposed, and r²SCAN+rVV10, optB88-vdW and RPBE are single points on those structures. optB88-vdW is close kin to rev-vdW-DF2, so their agreement shows little. RPBE has no dispersion, so it binds large fragments too weakly, to the slab and to each other. A star marks what is adsorbed. Energies are electronic, with no zero-point energy unless they say so. PET-MAD ran with D3 dispersion. A covered cell keeps its whole layer, and no barrier to getting through that is counted. Against 15 barriers of small molecules on Ru, Rh, Ir and NiAl, derived from measurements (three are those of functionals that match molecular beams, one of them RPBE), the mean absolute error was 0.41 eV (46% of the mean size) in rev-vdW-DF2, 0.50 (55%) in r²SCAN+rVV10, 0.35 (39%) in optB88-vdW and 0.16 (18%) in RPBE. On average rev-vdW-DF2 put the 7 from the gas 0.56 eV (77%) too low, the 5 splittings on the surface 0.29 eV (31%) too low and the 3 recombinations 0.28 eV (22%) too high. In rev-vdW-DF2, 29 differences between them of over 0.2 eV (0.87 on average) were 58% off, and 86% had the right sign. So rev-vdW-DF2 missed our pass mark (0.2 eV and 25%, with differences under 50% off and 85% right in sign). RPBE met it. Trends between faces are barely tested. No measured case had a halogen, a precursor or a large ligand, or was on Mo or a silicide. That check is of clean faces. Among spectators only two values were checked, water's binding among O on Ru and CO's barrier to burning among O on Rh (with 0.44 of a layer, against the measured 0.5), and the mean absolute error was 0.18 eV (20% of the mean size) in rev-vdW-DF2, 0.33 (37%) in r²SCAN+rVV10, 0.18 (21%) in optB88-vdW and 0.27 (30%) in RPBE. These are too few for a pass."], "members": [{"member": "none", "rev-vdW-DF2": -3.76, "r²SCAN+rVV10": -4.65, "optB88-vdW": -4.01, "RPBE": -2.29}, {"member": "C2H5*, 5 in the cell, or 5.0 a nm²", "note": "Its own record lists doubts.", "rev-vdW-DF2": -3.56, "r²SCAN+rVV10": -4.49, "optB88-vdW": -3.73, "RPBE": -1.48}, {"member": "CH3*, 6 in the cell, or 6.0 a nm²", "note": "Its own record lists doubts.", "rev-vdW-DF2": -4.3, "r²SCAN+rVV10": -5.12, "optB88-vdW": -4.56, "RPBE": -2.3}, {"member": "NH*, 6 in the cell, or 6.0 a nm²", "note": "Its own record lists doubts. ", "rev-vdW-DF2": -4.1, "r²SCAN+rVV10": -4.88, "optB88-vdW": -4.34, "RPBE": -2.53}, {"member": "CO*, 8 in the cell, or 7.9 a nm²", "note": "Its own record lists doubts.", "rev-vdW-DF2": -2.33, "r²SCAN+rVV10": -3.15, "optB88-vdW": -2.81, "RPBE": -0.7}, {"member": "F*, 10 in the cell, or 9.9 a nm²", "note": "Its own record lists doubts.", "rev-vdW-DF2": -1.23, "optB88-vdW": -1.44, "RPBE": 0.54}, {"member": "H*, 10 in the cell, or 9.9 a nm²", "note": "Its own record lists doubts.", "rev-vdW-DF2": -3.25, "r²SCAN+rVV10": -3.89, "optB88-vdW": -3.51, "RPBE": -2.11}, {"member": "O*, 10 in the cell, or 9.9 a nm²", "note": "In DFT a rough band between a minimum of the reactants and one of the products showed no saddle above both, so the top is the highest minimum on it. Its own record lists doubts. ", "rev-vdW-DF2": -1.06, "r²SCAN+rVV10": -1.87, "optB88-vdW": -1.26, "RPBE": 0.44}, {"member": "Si*, 10 in the cell, or 9.9 a nm²", "note": "Its own record lists doubts.", "rev-vdW-DF2": -7.34, "r²SCAN+rVV10": -8.31, "optB88-vdW": -7.52, "RPBE": -6.49}, {"member": "Al*, 12 in the cell, or 11.9 a nm²", "note": "Its own record lists doubts.", "rev-vdW-DF2": -8.6, "r²SCAN+rVV10": -9.34, "optB88-vdW": -8.98, "RPBE": -7.51}, {"member": "Zn*, 16 in the cell, or 15.9 a nm²", "note": "Its own record lists doubts.", "rev-vdW-DF2": -4.98, "r²SCAN+rVV10": -5.99, "optB88-vdW": -5.28, "RPBE": -3.65}, {"member": "B*, 24 in the cell, or 23.8 a nm²", "note": "Its own record lists doubts. ", "rev-vdW-DF2": -7.23, "r²SCAN+rVV10": -7.65, "optB88-vdW": -7.4, "RPBE": -6.61}], "agreement": {"margin": 0.05, "all methods but RPBE": {"on_each_member's_sign": {"agree": 12, "disagree": 0}, "on_each_pair's_order": {"agree": 66, "disagree": 0}}, "all methods": {"on_each_member's_sign": {"agree": 10, "disagree": 2}, "on_each_pair's_order": {"agree": 61, "disagree": 4, "too_close_to_tell": 1}}, "optB88-vdW against rev-vdW-DF2": {"on_each_member's_sign": {"agree": 12, "disagree": 0}, "on_each_pair's_order": {"agree": 66, "disagree": 0}, "mean_difference": -0.258, "mean_absolute_difference_as_percent_of_the_mean_size": 6.0, "mean_absolute_difference_in_changes_between_members_as_percent_of_their_mean_size": 3.6}, "r²SCAN+rVV10 against rev-vdW-DF2": {"on_each_member's_sign": {"agree": 11, "disagree": 0}, "on_each_pair's_order": {"agree": 55, "disagree": 0}, "mean_difference": -0.803, "mean_absolute_difference_as_percent_of_the_mean_size": 17.5, "mean_absolute_difference_in_changes_between_members_as_percent_of_their_mean_size": 6.9}, "RPBE against rev-vdW-DF2": {"on_each_member's_sign": {"agree": 10, "disagree": 2}, "on_each_pair's_order": {"agree": 61, "disagree": 4, "too_close_to_tell": 1}, "mean_difference": 1.42, "mean_absolute_difference_as_percent_of_the_mean_size": 33.0, "mean_absolute_difference_in_changes_between_members_as_percent_of_their_mean_size": 18.7}}}]}